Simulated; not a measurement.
{"formula": "NbV2Ga4", "space_group": "I4/mmm", "property": "magnetocrystalline anisotropy and orbital moments", "method": {"name": "r²SCAN with spin–orbit coupling, in the projected form, by second variation, summed by tetrahedra", "program": "dft", "known_error": "On 20 ferromagnetic metals in our tests, given their measured structures and orders, it had the measured easy direction for 16 and the anisotropy constant within a factor of two for 10, but another order can reverse its sign. r²SCAN has no unique form for spins that can tilt. On 60 random magnets with small cells, in the DFT code but with smearing, older PAW data and coarser k-meshes, the spin–orbit part in its multicollinear form, which we trust less, differed from the projected form's by a median of 21%, and had the other sign for 6. In the projected form, second variation came within 10% of self-consistent runs for 56 of the 58 of those that had both."}, "notes": ["The anisotropy is for 0 K, and includes the dipolar energy. We haven't tested the orbital moments against measurements."], "caution": "The crystal's structure or ground state is in some doubt; see the notes after the results.", "structure": {"cell": {"a": 6.37, "c": 5.167}, "sites": [["Nb", "2a", 0, 0, 0], ["V", "4d", 0, 0.5, 0.25], ["Ga", "8h", 0.3016, 0.3016, 0]], "relaxed_in": "r²SCAN", "starting_structure": "a calculated one from the Alexandria database"}, "values": {"anisotropy_constant_MJ_per_m3": -0.22, "anisotropy_energy_meV_per_magnetic_atom": -0.073, "easy_plane_at_right_angles_to": "c", "direction_is_clear_of_the_k_point_error": true, "orbital_moments_μB": {"spins along c": {"V": -0.013}, "spins along a": {"V": -0.018}}}, "ground_state": {"method": "r²SCAN", "program": "dft", "energy_above_hull_meV_per_atom": 0, "magnetic_order": "antiferromagnetic"}, "notes_on_the_results": {"notes": ["In the calculated order, spins are opposed in all of the V–V pairs at 2.58 Å. The real crystal's pattern can be another.", "Spin–orbit coupling is added to the collinear state by second variation. In r²SCAN the spin moments within atomic spheres are V ±1.52 μB.", "The spins lie in the plane at right angles to c. Along c they cost 0.073 meV per magnetic atom more, so K = −0.222 MJ/m³, to within about 0.013 from the k-points and how they are summed.", "In meV per magnetic atom, the energy along a less that along c is made of −0.0383 from spin–orbit coupling in second variation with smearing, −0.0082 from removing the smearing and −0.0261 from the dipolar fields between the atoms (without a sample's shape). Half the change in each element's spin–orbit energy is Nb −0.0099, V −0.0071, Ga −0.0176. That splits what two elements cause together equally between them, and would add up to the first part if second order were exact.", "Orbital moments are means over a site's atoms, projected on orthogonalised (Löwdin) atomic orbitals, in second variation, and positive where parallel to the atom's spin.", "The dipolar part is summed over the spin density of the run without spin–orbit coupling. It leaves out each atom's field on itself, taking an atom to be all the points that lie nearest to it. With touching spheres as the atoms, it would be −0.028 meV per magnetic atom, in place of −0.026.", "In its projected form, r²SCAN sees the spin density only along the direction that is being tested, so a tilt of the spins away from that direction has no exchange field.", "The finest k-mesh has 1,792 points. The directions' energies are summed on it by tetrahedra, which have no smearing but converge more slowly with the k-mesh. The density, the spin and orbital moments and the elements' shares have a Gaussian smearing of 0.1 eV. The PAW data and the cutoff, of 429 eV, are the defaults of the DFT code.", "The remaining notes are on the crystal's structure and ground state.", "Only some starts reach its moments, and DFT often gives such a metal moments that the real one lacks, so this one's may not be real."]}, "run_times": {"this_property": ["r²SCAN single point (14 atoms, 224 k-points, spin-polarised): 64 s on 4 vCPUs (Intel Xeon).", "NumPy and SciPy, dipolar sum over the spin density: 14 s on 4 vCPUs (Intel Xeon).", "r²SCAN single point with force-theorem magnetic anisotropy, continued from the converged state (14 atoms, 224 k-points, 1,792-point k-mesh for the non-self-consistent bands, spin-polarised): 10 min on 4 vCPUs (Intel Xeon).", "Together these used 45 vCPU-minutes."]}}